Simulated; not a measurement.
{"formula": "Dy2O3", "space_group": "C2/m", "property": "electric field gradients and quadrupole couplings", "method": {"name": "r²SCAN", "program": "our DFT code", "known_error": "In our tests on 74 crystals, 83 quadrupole couplings of various elements lay typically 10% from the measured ones, and within 25% four times in five, though small ones can be far off."}, "notes": ["The gradients are for atoms at rest. Vzz is the tensor's principal value of largest size. A coupling is the size of eQVzz/h, for the isotope's tabulated quadrupole moment Q (Stone, IAEA, INDC(NDS)-0833, 2021). A site's number counts its element's sites in the structure's order.", "Any hyperfine field from the 4f moments of Dy is left out.", "The remaining notes are on the crystal's structure and ground state.", "Dy is calculated as trivalent, with its 4f electrons held in the core, so their moment and levels are left out. Its PAW file is pslibrary's, regenerated with an added f projector that was set by agreement with VASP.", "The gap in r²SCAN is usually too narrow, but the 4f levels that are left out, above all Pr's and Tb's, can really lie inside a wide gap, and make the real one narrower still."], "caution": "Some of these results are doubtful; see the notes after them.", "values": {"sites": {"Dy1": {"Vzz_1e21_V_per_m2": null}, "Dy2": {"Vzz_1e21_V_per_m2": null}, "Dy3": {"Vzz_1e21_V_per_m2": null}, "O1": {"Vzz_1e21_V_per_m2": -1.61, "asymmetry": 0.24, "Vzz_axis": "at 47° to its shortest bond (to Dy)", "isotope": "17O", "quadrupole_coupling_size_MHz": 0.997, "highest_NQR_line_MHz": 0.296}, "O2": {"Vzz_1e21_V_per_m2": 0.83, "asymmetry": 0.98, "isotope": "17O", "quadrupole_coupling_size_MHz": 0.514, "highest_NQR_line_MHz": 0.136}, "O3": {"Vzz_1e21_V_per_m2": 1.65, "asymmetry": 0.97, "isotope": "17O", "quadrupole_coupling_size_MHz": 1.02, "highest_NQR_line_MHz": 0.272}, "O4": {"Vzz_1e21_V_per_m2": -1.26, "asymmetry": 0.16, "Vzz_axis": "at 19° to its shortest bond (to Dy)", "isotope": "17O", "quadrupole_coupling_size_MHz": 0.782, "highest_NQR_line_MHz": 0.234}, "O5": {"Vzz_1e21_V_per_m2": -3.09, "asymmetry": 0.45, "Vzz_axis": "towards a neighbouring Dy", "isotope": "17O", "quadrupole_coupling_size_MHz": 1.91, "highest_NQR_line_MHz": 0.554}}}, "structure": {"cell": {"a": 13.91, "b": 3.486, "c": 8.596, "beta": 100.07}, "sites": [["Dy", "4i", 0.135, 0, 0.487], ["Dy", "4i", 0.1907, 0, 0.1373], ["Dy", "4i", 0.4669, 0, 0.1869], ["O", "2a", 0, 0, 0], ["O", "4i", 0.0287, 0, 0.6564], ["O", "4i", 0.2941, 0, 0.3764], ["O", "4i", 0.3251, 0, 0.0299], ["O", "4i", 0.3721, 0, 0.7175]], "relaxed_in": "r²SCAN", "starting_structure": "a calculated one from the Open Quantum Materials Database"}, "ground_state": {"method": "r²SCAN", "program": "our DFT code", "energy_above_hull_meV_per_atom": 27, "magnetic_order_without_4f_moments": "none"}, "notes_on_the_results": {"notes": ["In 10²¹ V/m², Vzz comes out as +2.93 (asymmetry 0.16) at Dy1, +14.9 (asymmetry 0.65) at Dy2 and +25.5 (asymmetry 0.77) at Dy3. That isn't given as a value, since the 4f electrons are frozen as a round shell, which leaves out their own gradient.", "By Löwdin's projections, O1's p orbital along the axis of Vzz holds 1.69 electrons, and the two across it 1.67 each on average; O3's p orbital along the axis of Vzz holds 1.66 electrons, and the two across it 1.67 each on average; O5's p orbital along the axis of Vzz holds 1.71 electrons, and the two across it 1.65 each on average. These counts move charge from anions to cations, so they compare only between sites with like neighbours, and to about 0.03 electron. In our tests an imbalance of under 0.2 electron followed the gradient poorly.", "Where the asymmetry is near 1, Vzz's sign and axis say little.", "The remaining notes are on the crystal's structure and ground state.", "The crystal lies 27 meV per atom above another structure of this formula, one from the Materials Project in space group Ia-3."]}, "run_times": {"this_property": ["Our DFT code, r²SCAN single point with electric field gradients (15 atoms, 225 k-points): 5 s on 16 vCPUs (AMD EPYC).", "Our DFT code, r²SCAN single point (15 atoms, 225 k-points): 9 s on 16 vCPUs (AMD EPYC).", "Together these used 3.7 vCPU-minutes."]}}